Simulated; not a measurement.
{"formula": "SmRuAsO", "space_group": "P4/nmm", "property": "electric field gradients and quadrupole couplings", "method": {"name": "r²SCAN", "program": "our DFT code", "known_error": "In our tests on 74 crystals, 83 quadrupole couplings of various elements lay typically 10% from the measured ones, and within 25% four times in five, though small ones can be far off."}, "notes": ["The gradients are for atoms at rest. Vzz is the tensor's principal value of largest size. A coupling is the size of eQVzz/h, for the isotope's tabulated quadrupole moment Q (Stone, IAEA, INDC(NDS)-0833, 2021).", "In our tests on five metals of lanthanides with 4f in the core, each relaxed in both codes, our DFT code's and VASP's gradients at atoms other than the lanthanide and Pt differed by up to a quarter, and small ones and their asymmetries by more.", "Any hyperfine field from the 4f moments of Sm is left out.", "The remaining notes are on the crystal's structure and ground state.", "Sm is calculated as trivalent, with its 4f electrons held in the core, so their moment and levels are left out. Its PAW file is pslibrary's, regenerated with an added f projector that was set by agreement with VASP."], "caution": "Some of these results are doubtful; see the notes after them.", "structure": {"origin_choice": 2, "cell": {"a": 4.062, "c": 8.245}, "sites": [["Sm", "2c", 0.25, 0.25, 0.3654], ["Ru", "2a", 0.75, 0.25, 0], ["As", "2c", 0.25, 0.25, 0.8412], ["O", "2b", 0.75, 0.25, 0.5]], "relaxed_in": "r²SCAN", "starting_structure": "a calculated one from the Materials Project"}, "values": {"sites": {"Sm": {"Vzz_1e21_V_per_m2": null}, "Ru": {"Vzz_1e21_V_per_m2": 4.51, "asymmetry": 0.0, "isotope": "101Ru", "quadrupole_coupling_size_MHz": 50.1, "highest_NQR_line_MHz": 15.0}, "As": {"Vzz_1e21_V_per_m2": -6.07, "asymmetry": 0.0, "Vzz_axis": "along c", "isotope": "75As", "quadrupole_coupling_size_MHz": 45.7, "highest_NQR_line_MHz": 22.8}, "O": {"Vzz_1e21_V_per_m2": 0.26, "asymmetry": 0.0, "isotope": "17O", "quadrupole_coupling_size_MHz": 0.163, "highest_NQR_line_MHz": 0.049}}}, "ground_state": {"method": "r²SCAN", "program": "our DFT code", "energy_above_hull_meV_per_atom": 0, "magnetic_order_without_4f_moments": "none"}, "notes_on_the_results": {"notes": ["In 10²¹ V/m², Vzz comes out as +8.25 (asymmetry 0.00) at Sm. That isn't given as a value, since the 4f electrons are frozen as a round shell, which leaves out their own gradient.", "By Löwdin's projections, As's p orbital along the axis of Vzz holds 1.24 electrons, and the two across it 1.17 each on average. These counts move charge from anions to cations, so they compare only between sites with like neighbours, and to about 0.03 electron. In our tests an imbalance of under 0.2 electron followed the gradient poorly.", "At Ru and O, a coarser mesh of k-points may change the gradient by up to a quarter, or by 0.04 × 10²¹ V/m² where it is small."]}, "run_times": {"this_property": ["Our DFT code, r²SCAN single point with electric field gradients (8 atoms, 2,744 k-points): 13 s on 16 vCPUs (AMD EPYC).", "Our DFT code, r²SCAN single point with electric field gradients (8 atoms, 1,352 k-points): 21 s on 4 vCPUs (AMD EPYC).", "Our DFT code, r²SCAN single point (8 atoms, 648 k-points): 15 s on 4 vCPUs (AMD EPYC).", "Together these used 5.9 vCPU-minutes."]}}